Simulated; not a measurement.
{"formula": "BiTa3O9", "space_group": "P2_1/m", "property": "Seebeck coefficient against doping and temperature", "of": {"carriers": "holes"}, "method": {"name": "Boltzmann equation at a constant relaxation time, on r²SCAN's bands with spin–orbit coupling", "program": "The DFT code and BoltzTraP2 26.3.1", "known_error": "In our only tests with gaps over 1 eV in r²SCAN, on three oxides and TiCoSb, whose gaps reach 2.2 eV, it fell short of all 14 measured coefficients, typically by a third. Our checks add no k-points between the lines that a note describes, so a value can occasionally be off by several times what they show, above all where many bands cross near an edge, as in a supercell."}, "notes": ["Each mass is that of one parabolic band with as many holes and the same conductivity or Seebeck coefficient.", "The values without an axis are for grains of all orientations side by side. In so low a symmetry the axes are the conductivity's principal ones, which are found anew at each doping and temperature.", "While one sign of carrier conducts, the coefficient depends on how the relaxation time changes with energy, and not on its length. The second set of values has scattering in proportion to the density of states, which in doped crystals missed measurements by more, nearly always falling short, and sometimes had the wrong sign.", "The highest power factor is sought among the dopings of 10¹⁷ to 10²¹ per cm³ that give the coefficient the carriers' own sign, and leave the Fermi level within 0.5 eV of the gap.", "Doping only moves the Fermi level in the static crystal's bands, which is crude at 10²¹ per cm³. Phonon drag and polarons are left out, and whether the crystal can be so doped or so heated isn't calculated.", "The remaining notes are on the crystal's structure and ground state.", "With spin–orbit coupling a gap in r²SCAN is usually too narrow, so it needn't be nearer the real one than the gap without."], "structure": {"cell": {"a": 5.393, "b": 7.545, "c": 8.25, "beta": 92.55}, "sites": [["Bi", "2e", 0.0409, 0.25, 0.438], ["Ta", "2a", 0, 0, 0], ["Ta", "4f", 0.4729, 0.0062, 0.6995], ["O", "2e", 0.087, 0.25, 0.9838], ["O", "2e", 0.3518, 0.25, 0.6601], ["O", "2e", 0.435, 0.25, 0.3122], ["O", "4f", 0.1573, 0.5563, 0.789], ["O", "4f", 0.2664, 0.537, 0.4681], ["O", "4f", 0.3176, 0.55, 0.1228]], "relaxed_in": "r²SCAN", "starting_structure": "a calculated one from the Alexandria database"}, "values": {"net_doping_per_cm3": [1e+18, 1e+19, 1e+20, 1e+21], "seebeck_coefficient_microvolt_per_K": {"300 K": [655, 457, 262, 95], "600 K": [732, 534, 337, 146], "900 K": [768, 570, 372, 176]}, "seebeck_coefficient_with_scattering_by_density_of_states_microvolt_per_K": {"300 K": [602, 404, 210, 58], "600 K": [686, 488, 291, 110], "900 K": [730, 532, 334, 142]}, "seebeck_coefficient_by_axis_microvolt_per_K": {"best conducting": {"300 K": [656, 458, 264, 100], "600 K": [733, 534, 337, 143], "900 K": [764, 566, 367, 168]}, "second": {"300 K": [668, 470, 274, 101], "600 K": [740, 542, 344, 150], "900 K": [774, 575, 377, 180]}, "third": {"300 K": [635, 437, 242, 72], "600 K": [718, 520, 324, 142], "900 K": [769, 570, 373, 183]}}, "conductivity_over_relaxation_time_1e18_per_ohm_m_s": {"300 K": [0.013, 0.13, 1.3, 11], "600 K": [0.011, 0.11, 1.1, 9.4], "900 K": [0.0086, 0.086, 0.85, 7.6]}, "conductivity_over_relaxation_time_by_axis_1e18_per_ohm_m_s": {"best conducting": {"300 K": [0.017, 0.17, 1.7, 15], "600 K": [0.014, 0.14, 1.4, 13], "900 K": [0.011, 0.11, 1.1, 10]}, "second": {"300 K": [0.013, 0.13, 1.3, 12], "600 K": [0.011, 0.11, 1.1, 10], "900 K": [0.0094, 0.094, 0.93, 8.5]}, "third": {"300 K": [0.0091, 0.09, 0.88, 6.1], "600 K": [0.0064, 0.063, 0.62, 5.1], "900 K": [0.0049, 0.049, 0.49, 4.3]}}, "fermi_level_below_the_valence_band_top_eV": {"300 K": [-0.13, -0.07, -0.01, 0.09], "600 K": [-0.32, -0.2, -0.08, 0.06], "900 K": [-0.54, -0.36, -0.18, 0.02]}, "conductivity_mass_in_electron_masses": {"300 K": [2.2, 2.2, 2.2, 2.5], "600 K": [2.6, 2.6, 2.7, 3.0], "900 K": [3.3, 3.3, 3.3, 3.7]}, "seebeck_mass_in_electron_masses": {"300 K": [3.5, 3.5, 3.5, 3.4], "600 K": [3.2, 3.2, 3.2, 2.9], "900 K": [2.8, 2.8, 2.8, 2.6]}, "highest_power_factor_over_relaxation_time_1e10_W_per_m_K2_s": {"300 K": 12, "600 K": 21, "900 K": 24}, "doping_at_that_power_factor_per_cm3": {"300 K": 4e+20, "600 K": 7e+20, "900 K": 9e+20}, "seebeck_coefficient_at_that_power_factor_microvolt_per_K": {"300 K": 150, "600 K": 179, "900 K": 188}, "gap_of_these_bands_eV": 3.22}, "ground_state": {"method": "r²SCAN", "program": "dft", "energy_above_hull_meV_per_atom": 11, "magnetic_order": "none"}, "notes_on_the_results": {"notes": ["The bands have a gap of 3.22 eV, against a gap of 3.42 eV without spin–orbit coupling.", "Within 0.3 eV of their top, the valence bands have maxima at the zone-boundary point k = (0.5, 0, 0) (one valley), at the zone-boundary point k = (0, 0, 0.5) (one valley, 0.01 eV lower) and at a point near k = (0.21, 0.04, 0.08) (2 valleys, 0.21 eV lower). Here k is in the reciprocal axes of the conventional cell. Valleys with a barrier of under 15 meV between them count as one. Where two bands cross, the interpolation can make the crossing look like a valley.", "The sums count the calculated bands' states within 1.2 eV of the band edges, with BoltzTraP2's limit on the Fermi function's argument (fd._FD_XMAX) set to 60. For the second set, our script finds the mean squared velocity at each energy in bins of 0.005 meV, on up to eight randomly shifted k-meshes.", "BoltzTraP2 interpolated the bands from 1,090 k-points that symmetry leaves distinct, and misses further points near the edges by about 1 meV. The crystal's lattice planes lie up to 8.2 Å apart, so each k-point near a band edge was put on a line of 16 across the zone, at right angles to those planes. As a check, the sums were repeated with lines of half as many, and with a Fourier series that is smoother from one line to the next, each time with other random shifts. That changes the given tables of Seebeck coefficients and conductivities by 1% or less, with a coefficient's size taken as at least 86 μV/K and at most 500.", "The remaining notes are on the crystal's structure and ground state.", "Without spin–orbit coupling, a wide gap in r²SCAN of an oxide of Bi is typically within about 10% of the measured edge of absorption."]}, "run_times": {"this_property": ["r²SCAN+SOC single point with band energies, 4 runs (26 atoms, 24 k-points): from 19 s (bands at 12 k-points) to 72 s (bands at 92 k-points) on 16 vCPUs (AMD EPYC), summing to 3.1 min.", "r²SCAN+SOC single point with band energies, 5 runs (26 atoms, 24 k-points): from 3.0 min (bands at 178 k-points) to 5.3 min (bands at 179 k-points) on 16 vCPUs (Intel Xeon), summing to 21 min.", "BoltzTraP2, band interpolation and Boltzmann transport, 3 runs (26 atoms, 19 bands): from 17 s (553 irreducible k-points) to 20 s (1,090 irreducible k-points) on 4 vCPUs (AMD EPYC), summing to 56 s.", "BoltzTraP2, band interpolation and search for valleys (26 atoms, 19 bands, 205 irreducible k-points): 3 s on 4 vCPUs (AMD EPYC).", "Together these used 6.5 vCPU-hours."]}}